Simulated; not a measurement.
{"material": "amorphous La₀.₇Si₀.₃O₁.₄₁N₀.₁₆ on GaN", "family": "amorphous insulators on GaN and silicon carbide", "design": {"channel": "GaN", "host": "La", "guest": "Si", "share": 0.3, "nitrogen": 0.1}, "what": "one cell of amorphous La₀.₇Si₀.₃O₁.₄₁N₀.₁₆", "formula": "La28N6O57Si12", "method": "Quenched from the melt with the learned potential PET-MAD, which also gave the vibrations, and relaxed with its cell in r²SCAN (our DFT code). The gap with vibrations is from one snapshot, so its difference from the gap at rest is noisy. A gap is at Γ. It passes over one filled level for every 20 anions, and up to as many empty ones that are spread over fewer than ten atoms. The optical permittivity is from r²SCAN in VASP.", "check_against_measurements": {"summary": "Barriers for holes were compared with 18 photoemission values from three groups, mostly of simple oxides on GaN. A change of insulator within one group's values was 0.63 eV off, against 1.03 eV for predicting no change, but among the metal oxides alone it was hardly better than predicting no change. Barriers for electrons failed the same check (1.6 eV off, no better than no change), and oxynitrides, the interface's own dipole and the other properties are unchecked.", "properties": {"barrier for holes": {"bar": "missed, with an error in a change of 0.63 eV, where 0.5 was allowed and predicting no change gives 1.03", "least_change_taken_as_resolved": "0.65 eV"}}, "failed": {"barrier for electrons": "an error in a change of 1.63 eV, against a bar of 0.50 and 1.60 for predicting no change"}}, "known_limit": "Against 12 measured cases on GaN and SiC, ten of this method's conduction edges were within about 0.8 eV, as often high as low. MgO's was about 3 eV too low, and that of an oxide of Al and Ti 1.5 eV too high. So a change in the barrier for electrons between insulators was no better than predicting none.", "caveats": ["By our own rule, a cell is partly crystallised if its cations' strongest Bragg peak is over half a perfect crystal's. Glassy ones have 0.15 to 0.4 of it, and some lie between.", "The hybrid's gaps of these glasses can miss those of real films by about 2 eV either way. Silica's is 9.9 eV against a measured 8.9 (Afanas'ev and Stesmans, 2000), and MgO's barriers on GaN are 2.3 eV for holes and 0.1 for electrons, against a measured 1.2 and 2.8 (Supardan and colleagues, 2019)."], "quench_ps": 14.1, "partly_crystallised": false, "density_g_cm3": 5.315, "optical_permittivity_zz": 3.835, "gap_ev": {"r2scan": 3.84, "hse06": 4.812, "dielectric_dependent_pbe0": 5.639, "dielectric_dependent_pbe0_with_vibrations": 5.684}, "cations": {"La": {"anions_around": 6.857, "median_bond_angstrom": 2.52}, "Si": {"anions_around": 4.0, "median_bond_angstrom": 1.654}}, "largest_force_left_ev_angstrom": 0.02, "structure_from_learned_potential": {"lattice_angstrom": [[11.739, 0.0, 0.0], [0.0, 11.739, 0.0], [0.0, 0.0, 11.739]], "sites_fractional": [["O", 0.5037, 0.3196, 0.127], ["La", 0.6619, 0.1015, 0.7458], ["La", 0.9492, 0.9693, 0.6534], ["O", 0.7422, 0.9347, 0.6101], ["La", 0.4937, 0.7622, 0.832], ["O", 0.6559, 0.5258, 0.2931], ["O", 0.4787, 0.4379, 0.9135], ["La", 0.6717, 0.5981, 0.4808], ["O", 0.0174, 0.044, 0.341], ["O", 0.6391, 0.1976, 0.2837], ["La", 0.1445, 0.8993, 0.4258], ["O", 0.6945, 0.8412, 0.8051], ["O", 0.7997, 0.851, 0.0561], ["O", 0.8036, 0.0339, 0.2162], ["Si", 0.9686, 0.5161, 0.0117], ["La", 0.3571, 0.6804, 0.5139], ["O", 0.9472, 0.3094, 0.7169], ["N", 0.4374, 0.2811, 0.3424], ["La", 0.3164, 0.9625, 0.6705], ["O", 0.0885, 0.5232, 0.0777], ["O", 0.8099, 0.3071, 0.8793], ["La", 0.747, 0.6494, 0.1613], ["O", 0.163, 0.7025, 0.4335], ["Si", 0.9196, 0.2274, 0.8294], ["O", 0.6197, 0.1336, 0.5266], ["O", 0.4793, 0.4833, 0.5058], ["O", 0.3653, 0.1502, 0.5734], ["O", 0.1315, 0.2347, 0.4151], ["O", 0.9332, 0.7237, 0.2624], ["O", 0.6148, 0.5869, 0.8243], ["La", 0.0346, 0.6426, 0.5826], ["Si", 0.4759, 0.7502, 0.1025], ["Si", 0.5126, 0.2261, 0.2279], ["N", 0.5849, 0.7837, 0.1891], ["O", 0.8791, 0.6193, 0.4558], ["O", 0.0997, 0.4543, 0.5736], ["O", 0.6919, 0.4391, 0.6208], ["Si", 0.5978, 0.8048, 0.3307], ["O", 0.5851, 0.089, 0.9224], ["La", 0.4436, 0.2251, 0.9577], ["Si", 0.114, 0.1401, 0.3144], ["O", 0.8901, 0.1103, 0.5406], ["O", 0.6111, 0.7328, 0.6242], ["O", 0.2947, 0.4697, 0.1377], ["O", 0.0387, 0.2438, 0.9052], ["La", 0.4943, 0.4644, 0.7013], ["La", 0.8471, 0.2269, 0.2256], ["O", 0.0567, 0.8455, 0.8214], ["Si", 0.7759, 0.3577, 0.008], ["La", 0.4614, 0.4931, 0.2473], ["La", 0.6258, 0.3124, 0.4583], ["O", 0.3015, 0.5379, 0.3663], ["La", 0.1718, 0.6424, 0.2462], ["Si", 0.1717, 0.7699, 0.7893], ["N", 0.5128, 0.6334, 0.0223], ["La", 0.433, 0.0662, 0.4041], ["O", 0.735, 0.2474, 0.0741], ["O", 0.1538, 0.8442, 0.2381], ["La", 0.1264, 0.0613, 0.8795], ["Si", 0.6509, 0.8539, 0.6715], ["O", 0.3367, 0.9009, 0.4849], ["N", 0.7371, 0.7786, 0.3678], ["O", 0.4692, 0.1004, 0.1775], ["O", 0.3129, 0.1432, 0.7903], ["La", 0.7537, 0.0214, 0.4237], ["La", 0.9604, 0.9128, 0.1722], ["O", 0.0618, 0.2084, 0.2055], ["O", 0.1335, 0.0269, 0.6598], ["La", 0.2891, 0.3639, 0.46], ["O", 0.3954, 0.6349, 0.7152], ["La", 0.8732, 0.7856, 0.885], ["La", 0.6461, 0.9864, 0.0905], ["Si", 0.3717, 0.2203, 0.6918], ["La", 0.2796, 0.961, 0.1236], ["La", 0.7995, 0.4993, 0.7731], ["La", 0.3034, 0.5628, 0.9717], ["O", 0.9463, 0.8322, 0.4688], ["O", 0.8982, 0.4036, 0.0718], ["O", 0.5754, 0.9387, 0.359], ["O", 0.9782, 0.4838, 0.879], ["La", 0.1736, 0.3163, 0.0807], ["O", 0.0982, 0.9663, 0.0432], ["O", 0.8863, 0.6646, 0.722], ["La", 0.1271, 0.4084, 0.7692], ["O", 0.3486, 0.719, 0.1527], ["N", 0.7016, 0.4772, 0.9975], ["O", 0.5012, 0.247, 0.7373], ["O", 0.8972, 0.6338, 0.0195], ["La", 0.9639, 0.2867, 0.5202], ["O", 0.2821, 0.839, 0.8427], ["O", 0.8177, 0.3094, 0.3994], ["O", 0.2344, 0.07, 0.2999], ["O", 0.5144, 0.7156, 0.3975], ["Si", 0.8748, 0.7419, 0.3884], ["O", 0.3126, 0.3442, 0.6679], ["O", 0.1624, 0.6361, 0.8242], ["Si", 0.5792, 0.5281, 0.9485], ["O", 0.2517, 0.3849, 0.9152], ["O", 0.1856, 0.7796, 0.6492], ["O", 0.2649, 0.1414, 0.0235], ["O", 0.5326, 0.9309, 0.6947], ["O", 0.4617, 0.8632, 0.0199], ["N", 0.8883, 0.0899, 0.8073]]}, "structure_after_r2scan": {"lattice_angstrom": [[11.335, 0.154, -0.056], [0.154, 11.242, -0.425], [-0.056, -0.425, 12.824]], "sites_fractional": [["O", 0.4804, 0.2948, 0.1398], ["La", 0.6519, 0.1103, 0.7692], ["La", 0.9477, 0.9418, 0.6743], ["O", 0.7367, 0.9445, 0.6183], ["La", 0.4818, 0.8086, 0.8502], ["O", 0.6648, 0.4735, 0.3128], ["O", 0.4823, 0.4395, 0.8937], ["La", 0.6757, 0.5911, 0.4747], ["O", 0.0056, 0.0722, 0.3154], ["O", 0.6405, 0.1914, 0.2619], ["La", 0.1208, 0.9181, 0.416], ["O", 0.6804, 0.8226, 0.777], ["O", 0.8006, 0.903, 0.0134], ["O", 0.8013, 0.0067, 0.2262], ["Si", 0.964, 0.5529, 0.0101], ["La", 0.37, 0.6999, 0.5115], ["O", 0.9495, 0.3113, 0.7303], ["N", 0.4394, 0.281, 0.3514], ["La", 0.3011, 0.9852, 0.6735], ["O", 0.0916, 0.5592, 0.0659], ["O", 0.8011, 0.32, 0.8822], ["La", 0.7549, 0.5827, 0.1846], ["O", 0.1684, 0.7157, 0.4374], ["Si", 0.9132, 0.2314, 0.8298], ["O", 0.6079, 0.1055, 0.4853], ["O", 0.471, 0.4994, 0.523], ["O", 0.3558, 0.168, 0.5724], ["O", 0.1316, 0.2406, 0.4241], ["O", 0.9492, 0.6845, 0.2623], ["O", 0.6611, 0.5675, 0.8399], ["La", 0.0413, 0.6368, 0.5628], ["Si", 0.4857, 0.7485, 0.0923], ["Si", 0.4987, 0.2129, 0.2387], ["N", 0.5906, 0.7253, 0.1822], ["O", 0.8898, 0.5922, 0.4378], ["O", 0.0992, 0.4422, 0.5942], ["O", 0.7049, 0.449, 0.6035], ["Si", 0.5962, 0.774, 0.3104], ["O", 0.5768, 0.1009, 0.93], ["La", 0.4221, 0.2461, 0.9619], ["Si", 0.1164, 0.1618, 0.3127], ["O", 0.9644, 0.0451, 0.5321], ["O", 0.5973, 0.7539, 0.5777], ["O", 0.2905, 0.4753, 0.1376], ["O", 0.0261, 0.2461, 0.9103], ["La", 0.5069, 0.4986, 0.7026], ["La", 0.8467, 0.2089, 0.2467], ["O", 0.0388, 0.8352, 0.8388], ["Si", 0.7811, 0.3567, 0.0099], ["La", 0.4543, 0.4804, 0.2568], ["La", 0.6242, 0.2985, 0.4642], ["O", 0.2947, 0.5252, 0.3677], ["La", 0.1726, 0.6394, 0.2528], ["Si", 0.1651, 0.7735, 0.7936], ["N", 0.5053, 0.6532, 0.9842], ["La", 0.4292, 0.0523, 0.4078], ["O", 0.7822, 0.2387, 0.073], ["O", 0.1469, 0.8413, 0.2446], ["La", 0.1078, 0.0434, 0.9069], ["Si", 0.6357, 0.8596, 0.6597], ["O", 0.3169, 0.9128, 0.4971], ["N", 0.7382, 0.7446, 0.3497], ["O", 0.4518, 0.0787, 0.2042], ["O", 0.3795, 0.1636, 0.7778], ["La", 0.7631, 0.9896, 0.4241], ["La", 0.9468, 0.8776, 0.1535], ["O", 0.0785, 0.2524, 0.2243], ["O", 0.1222, 0.05, 0.721], ["La", 0.2923, 0.3718, 0.4774], ["O", 0.4192, 0.6854, 0.7136], ["La", 0.845, 0.7673, 0.8828], ["La", 0.6483, 0.0219, 0.0915], ["Si", 0.4028, 0.2412, 0.6786], ["La", 0.278, 0.9621, 0.1383], ["La", 0.8247, 0.494, 0.7405], ["La", 0.2994, 0.5745, 0.9853], ["O", 0.9354, 0.8214, 0.4487], ["O", 0.9047, 0.4311, 0.0571], ["O", 0.5712, 0.9133, 0.3414], ["O", 0.9658, 0.537, 0.8845], ["La", 0.142, 0.3293, 0.0713], ["O", 0.0905, 0.9573, 0.0617], ["O", 0.8984, 0.6706, 0.6921], ["La", 0.139, 0.4194, 0.776], ["O", 0.3477, 0.7337, 0.1324], ["N", 0.6739, 0.4621, 0.0305], ["O", 0.5432, 0.2703, 0.675], ["O", 0.8824, 0.6695, 0.0454], ["La", 0.9759, 0.2431, 0.5428], ["O", 0.2672, 0.8665, 0.843], ["O", 0.82, 0.2324, 0.4293], ["O", 0.2332, 0.0742, 0.3028], ["O", 0.5062, 0.6896, 0.3721], ["Si", 0.8813, 0.7132, 0.3737], ["O", 0.3298, 0.3701, 0.6832], ["O", 0.1874, 0.6364, 0.8245], ["Si", 0.5863, 0.528, 0.9432], ["O", 0.2447, 0.3844, 0.9231], ["O", 0.1605, 0.7872, 0.6663], ["O", 0.2534, 0.1453, 0.0197], ["O", 0.5205, 0.9457, 0.6984], ["O", 0.4817, 0.8823, 0.0456], ["N", 0.8664, 0.0949, 0.7943]]}, "run_times": ["r²SCAN and HSE06 on the channel's crystal in our DFT code (4 atoms): 11 s on 16 vCPUs (Intel Xeon).", "melt, quench and vibrations of the glass with PET-MAD, 6 runs (103 atoms): 1,411 to 2,425 s each on 4 vCPUs (AMD EPYC).", "r²SCAN relaxation of the glass in our DFT code, 6 runs (103 atoms): 121 to 479 s each on 16 vCPUs (AMD EPYC).", "levels of the glass in our DFT code, once with HSE06 and twice with dielectric-dependent PBE0, 6 runs (103 atoms): 259 to 692 s each on 16 vCPUs (AMD EPYC, Intel Xeon).", "melt and quench of the insulator on the channel with PET-MAD, 10 runs (279 atoms): 893 to 1,565 s each on 16 vCPUs (AMD EPYC, Intel Xeon).", "r²SCAN relaxation of the stack in our DFT code, 10 runs (369 atoms): 496 to 1,208 s each on 16 vCPUs (AMD EPYC, Intel Xeon)."]}